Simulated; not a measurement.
{"defect": "interstitial O", "place": "2.5 Å inside the electrode from interface 1", "stack": "monoclinic HfO₂(010) between W(110) electrodes", "series": ["Interstitial O, in a stack of monoclinic HfO₂(010) between W(110) electrodes, by its depth", "Interstitial O inside the electrode, for monoclinic HfO₂ between electrodes, by the electrode"], "model": "The clean cell has 243 atoms and an area of 107 Å², with sides of 10.6 and 10.2 Å. It repeats the electrode and the oxide with no vacuum, so it's a shorted capacitor with two interfaces, whose outer planes of metal are 21.1 Å apart. The electrode is 5 atomic planes of bcc W(110). It's strained by +1.9% and −1.6% in the plane, to fit the oxide, which has r²SCAN's lattice. The oxide has its exact formula, with no further oxygen for the electrode. From interface 1 to 2, its planes of 8 cations have 8, 16, 16, 16, 16, 16, 16 and 8 O atoms before, between and after them. The learned potential PET-MAD annealed its faces from 2200 K, with springs that kept the electrode whole and the layers from mixing. r²SCAN took the lowest of 3 such stacks, tried 14 local disturbances on it (none of the last round lowered it by over 0.06 eV), and relaxed its atoms and period. It is one model, and a real interface has many structures.", "method": "Plane-wave PAW DFT, with waves that fade out about a cutoff of 510 eV and end at 561, a shifted 2×2×1 k-mesh and 0.2 eV of Gaussian smearing, extrapolated to none. The meta-GGA r²SCAN relaxed all the atoms. The screened hybrid HSE06, the meta-GGA LAK and the GGA PBEsol are single points on its structures. Each functional's last run had a search for lower electronic states, and a free spin unless a note says otherwise. A hybrid gives the oxide the widest gap of these, and is the least suited to the metal. The learned potential PET-MAD tried it in 14 voids of this region, and relaxed 23 more starts around the best. r²SCAN relaxed 5 of the resulting forms. Before r²SCAN's lowest form was chosen, another learned potential relaxed 64 distortions of the best so far, which gave no new form to try. The lattice is the clean stack's. Every formation energy includes r²SCAN's step to a 4×4×1 mesh, which is +0.12 eV. The oxide's band edges are its bulk's in the same functional, lined up by the potential at its inner atoms. The cell is neutral, so any charge on the defect comes from the electrodes, whose Fermi level sets it. Every value is for this cell's 9.4 × 10¹³ defects per cm², with no correction to a lone defect. Inside the oxide that density favours smaller charges, lowers a positive defect's levels and raises a negative one's. No value has vibrations or temperature.", "known_errors": "Against 10 measured barriers for electrons, in stacks with stoichiometric interfaces, HSE06 was 1.34 eV off on average (42% of their size), mostly too low. That failed our check, as it did no better between like cases than predicting no change. Against 8 measured barriers for electrons, in stacks with oxidised interfaces, HSE06 was 0.80 eV off on average (25% of their size), mostly too low. That failed our check, as it did no better between like cases than predicting no change. A defect's shift of the barrier had the measured sign in 9 of 9 cases in HSE06, as a median over sites, though 7 of those medians were under 0.1 eV. No formation energy or size of a shift was checked. Where this model's barriers differ from a real gate's, a defect inside the oxide can take another charge there, and its energy differs by about its charge times that. In r²SCAN, doubling the cell's area (at one k-point) lowered the formation energies of charged defects inside the oxide by 0.07 to 0.21 eV in HfO₂ (four cases, averaging 3.5% of their mean size) and by 0.4 to 0.5 eV in SiO₂ (three, 23%). It moved two in amorphous Al₂O₃ by −0.1 and +0.7 eV, the second of which had rebuilt the small cell's glass, and two at an interface by up to 0.06 eV. A harder search, from other random starts, agreed within 0.02 eV in 22 of 23 sampled cases, and lowered one O vacancy in a glass by 1.4 eV (23%). Both used only PET-MAD. Further starts from another learned potential lowered 5 of 50 cases by over 0.1 eV, by a median of 0.4 eV (19%) and up to 4.8, and the method says whether this case had those. No search annealed, so a lower form can still be missed, above all in a glass.", "conventions": "A formation energy exchanges atoms with O₂ molecules. Edges and peaks count from the Fermi level, and the near atoms' places from the defect, with z rising through the oxide from interface 1 to 2. The barrier runs from the Fermi level to the oxide's conduction edge. The bands' shift fades towards a far electrode because the two are shorted. The barrier's shift follows that of the bands back to the nearer interface, and a positive one raises the electrode's effective work function.", "formation_energy_eV": {"HSE06": 0.66, "LAK": 0.8, "r²SCAN": 0.29, "PBEsol": 0.06}, "electron_barrier_of_the_clean_interface_eV": {"HSE06": 1.43, "LAK": 1.17, "r²SCAN": 1.04, "PBEsol": 0.79}, "shift_of_that_barrier_eV": {"HSE06": 0.03, "LAK": 0.06, "r²SCAN": 0.03, "PBEsol": 0.03}, "agreement_of_the_functionals": {"formation_energy": "the same sign in all, with a spread of 0.74 eV, or 164% of its mean size", "shift_of_the_barrier": "the same sign in all, with a spread of 0.03 eV"}, "relaxed_structure": {"r²SCAN": {"bonds_angstrom": {"O244": {"W50": 1.93, "W54": 1.93, "W36": 2.03, "W51": 2.17, "W53": 2.31}}, "broken_bonds_angstrom": {"W50–W54": 3.77}, "largest_move_of_a_host_atom_angstrom": {"within 5 Å": 0.37, "beyond": 0.13}, "near_atoms_angstrom": {"O244": [0.0, 0.0, 0.0], "W50": [1.43, -1.19, 0.49], "W54": [-1.53, 1.13, 0.33], "W36": [-0.08, -0.01, -2.03], "W51": [1.38, 1.64, 0.35], "W53": [-1.57, -1.68, 0.28], "W66": [-0.08, -0.05, 2.95], "W33": [2.63, 0.66, -1.92], "W37": [0.16, 2.69, -1.97], "W35": [-0.33, -2.72, -1.98], "W40": [-2.82, -0.68, -1.95], "W65": [-0.31, -2.62, 2.32], "W32": [2.38, -2.04, -1.94], "W67": [0.12, 2.65, 2.6], "W63": [2.56, 0.69, 2.63], "W70": [-2.73, -0.64, 2.53], "W41": [-2.56, 2.03, -1.96]}}}, "other_minima_without_the_electronic_search": {"r²SCAN": [{"eV_higher": 0.22, "bonded_to": "five W"}]}, "electrons": {"HSE06": {"oxide_edges_nearest_the_defect_in_the_clean_stack_eV": {"valence": -4.25, "conduction": 1.43}, "bader_charges": {"O244": -1.35, "W50": 0.33, "W54": 0.25, "W36": 0.28, "W51": 0.23, "W53": 0.17}, "their_changes_from_the_clean_stack": {"W50": 0.28, "W54": 0.25, "W36": 0.28, "W51": 0.21, "W53": 0.14}, "spin_on_the_near_atoms_muB": 0.0, "shift_of_the_oxide's_bands_eV_by_distance_from_that_interface": {"4 Å": 0.01, "7 Å": 0.03, "11 Å": 0.01, "14 Å": 0.01, "17 Å": 0.0}}, "LAK": {"oxide_edges_nearest_the_defect_in_the_clean_stack_eV": {"valence": -3.63, "conduction": 1.17}, "bader_charges": {"O244": -1.35, "W50": 0.33, "W54": 0.25, "W36": 0.28, "W51": 0.22, "W53": 0.15}, "their_changes_from_the_clean_stack": {"W50": 0.27, "W54": 0.25, "W36": 0.28, "W51": 0.19, "W53": 0.12}, "spin_on_the_near_atoms_muB": 0.28, "shift_of_the_oxide's_bands_eV_by_distance_from_that_interface": {"4 Å": 0.04, "7 Å": 0.04, "11 Å": 0.03, "14 Å": 0.02, "17 Å": 0.01}}, "r²SCAN": {"oxide_edges_nearest_the_defect_in_the_clean_stack_eV": {"valence": -3.54, "conduction": 1.04}, "bader_charges": {"O244": -1.32, "W50": 0.32, "W54": 0.24, "W36": 0.27, "W51": 0.22, "W53": 0.16}, "their_changes_from_the_clean_stack": {"W50": 0.27, "W54": 0.25, "W36": 0.27, "W51": 0.2, "W53": 0.13}, "spin_on_the_near_atoms_muB": 0.0, "shift_of_the_oxide's_bands_eV_by_distance_from_that_interface": {"4 Å": 0.02, "7 Å": 0.03, "11 Å": 0.01, "14 Å": 0.01, "17 Å": 0.01}}, "PBEsol": {"oxide_edges_nearest_the_defect_in_the_clean_stack_eV": {"valence": -3.19, "conduction": 0.79}, "bader_charges": {"O244": -1.28, "W50": 0.31, "W54": 0.25, "W36": 0.27, "W51": 0.22, "W53": 0.17}, "their_changes_from_the_clean_stack": {"W50": 0.27, "W54": 0.25, "W36": 0.27, "W51": 0.2, "W53": 0.14}, "spin_on_the_near_atoms_muB": 0.0, "shift_of_the_oxide's_bands_eV_by_distance_from_that_interface": {"4 Å": 0.01, "7 Å": 0.03, "11 Å": 0.01, "14 Å": 0.01, "17 Å": 0.01}}}, "run_times": ["survey of an interstitial's places with the learned potential PET-MAD (244 atoms): 199 s on 16 vCPUs (AMD EPYC).", "search of the defect's forms with the learned potential PET-MAD (244 atoms): 1,014 s on 16 vCPUs (AMD EPYC).", "relaxation with r²SCAN, 6 runs (243 to 244 atoms): 144 to 548 s each on 16 vCPUs (AMD EPYC, Intel Xeon).", "single point with r²SCAN, 4 runs (243 to 244 atoms): 370 to 1,269 s each on 32 vCPUs (AMD EPYC).", "relaxations with a learned potential, and not DFT (244 atoms): 8 s on one shared H100.", "single point with HSE06, 2 runs (243 to 244 atoms): 291 to 525 s each on one H200.", "single point with LAK, 2 runs (243 to 244 atoms): 3,878 to 4,608 s each on 32 vCPUs (AMD EPYC).", "single point with PBEsol, 2 runs (243 to 244 atoms): 478 to 894 s each on 32 vCPUs (AMD EPYC)."]}